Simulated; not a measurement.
{"formula": "ScRu2In", "space_group": "Fm-3m", "property": "Bader charges", "method": {"name": "r²SCAN, with Bader's analysis of the density", "program": "our DFT code", "known_error": "In our tests on over 100 crystals, our DFT code's and VASP's mean charges of an element differed by 0.01 e in the median, and by about 0.3 e at most, in perchlorates, where our DFT code's match a calculation with all the electrons."}, "notes": ["A Bader charge is not an oxidation state: in a salt it's usually smaller, and in an alloy it also counts how the atoms share the space.", "Our own script averages the atoms' charges, and gives any maximum of the density on a bond between two like atoms of a non-metal or metalloid to those atoms.", "Electrons between the atoms, as in an electride, count as an atom's unless the density has a maximum there."], "caution": "The crystal's structure or ground state is in some doubt; see the notes after the results.", "values": {"mean_charges_e": {"Sc": 1.53, "Ru": -0.94, "In": 0.35}, "mean_basin_volumes_Å3": {"Sc": 9.8, "Ru": 19.9, "In": 15.9}}, "structure": {"cell": {"a": 6.403}, "sites": [["Sc", "4a", 0, 0, 0], ["Ru", "8c", 0.25, 0.25, 0.25], ["In", "4b", 0.5, 0.5, 0.5]], "relaxed_in": "r²SCAN", "starting_structure": "a calculated one from the Alexandria database"}, "ground_state": {"method": "r²SCAN", "program": "our DFT code", "energy_above_hull_meV_per_atom": 78, "magnetic_order": "ferromagnetic", "kind_of_order_is_decided_in_this_method": false}, "notes_on_the_results": {"notes": ["The remaining notes are on the crystal's structure and ground state.", "The magnetic order is undecided, since the lowest states are too close to rank with confidence. DFT often gives a metal weak moments that the real one lacks, so this one's may not be real."]}, "run_times": {"this_property": ["Our DFT code, r²SCAN single point with Bader charges (4 atoms, 15×15×15 k-mesh, spin-polarised): 44 s on 4 vCPUs (Intel Xeon)."]}}